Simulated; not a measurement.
{"formula": "CeMn2GaO6", "space_group": "R3", "property": "relaxed structure and formation energy", "method": {"name": "r²SCAN+U (U = 1 eV on Ce and 1.7 eV on Mn)", "program": "dft", "known_error": "On oxides and halides of Ce and uranium in our tests, it missed measured formation enthalpies by 0.04 eV per atom on average."}, "notes": ["A learned potential took the relaxation's first steps, and DFT finished it. No distortion of lower symmetry was looked for, except any that an order of spins or orbitals brings, so the crystal may be unstable against one.", "The hull is built from a list of measured and predicted phases of these elements, in the same method. Most of those were relaxed by a learned potential and then loosely by DFT, which in a few left the potential's cell as it was.", "The energies of the metals with a U, and of O₂, F₂ and Cl₂, each have a shift that is fitted to measured formation enthalpies.", "A label such as Mn1 counts that element's sites, in the structure's order.", "Our list of phases has no other structure of this formula, so none was compared.", "The electrons with a U may settle in several states, and this is the lowest that a search found in this cell. The moment on Ce is the spin alone, without the orbital moment, which opposes the spin and is usually larger.", "In our tests on oxides, the gap in r²SCAN with a U missed measured ones by 0.5 eV on average, and was about as often too wide as too narrow.", "r²SCAN+U can choose the wrong magnetic order, or give one to a crystal that really has none."], "caution": "Some of these results are doubtful; see the notes after them.", "structure": {"cell": {"a": 5.251, "c": 14.271}, "sites": [["Ce", "3a", 0, 0, 0], ["Mn", "3a", 0, 0, 0.2218], ["Mn", "3a", 0, 0, 0.7389], ["Ga", "3a", 0, 0, 0.5298], ["O", "9b", 0.0035, 0.3095, 0.1404], ["O", "9b", 0.0918, 0.748, 0.2945]], "relaxed_in": "r²SCAN+U (U = 1 eV on Ce and 1.7 eV on Mn)", "before_relaxation": {"source": "a calculated one from the Alexandria database", "space_group": "R3", "cell": {"a": 5.315, "c": 14.369}, "sites": [["Ce", "3a", 0, 0, 0], ["Mn", "3a", 0, 0, 0.2048], ["Mn", "3a", 0, 0, 0.7286], ["Ga", "3a", 0, 0, 0.5178], ["O", "9b", 0.0172, 0.3126, 0.1227], ["O", "9b", 0.0608, 0.7153, 0.2769]]}}, "values": {"formation_energy_eV_per_atom": -2.456, "energy_above_hull_meV_per_atom": 153, "band_gap_eV": 0.09, "gap_is_direct": false, "least_direct_gap_eV": 0.16, "density_g_per_cm3": 6.08, "volume_Å3_per_atom": 11.36, "magnetic_order": "ferromagnetic", "kind_of_order_is_decided_in_this_method": true, "net_moment_μB_per_formula_unit": 9.0, "dimensions_of_bonding": 3, "is_polar": true, "nearest_neighbours_Å": {"Mn–O": 1.92, "Ga–O": 1.98, "Ce–O": 2.27}, "neighbours": {"Ce": "6 O (3 at 2.27 and 3 at 2.57 Å) [3 more O at 3.10 Å]", "Mn1": "6 O (3 at 1.92 and 3 at 1.99 Å) [MnO₆ octahedron, angles 80 to 98°]", "Mn2": "6 O (3 at 2.08 and 3 at 2.20 Å) [MnO₆ octahedron, angles 74 to 100°]", "Ga": "6 O (3 at 1.98 and 3 at 2.07 Å) [GaO₆ octahedron, angles 77 to 105°]", "O1": "1 Ga at 1.98 Å, 2 Mn at 1.99 and 2.08 Å and 1 Ce at 2.57 Å", "O2": "2 Mn at 1.92 and 2.20 Å, 1 Ga at 2.07 Å and 1 Ce at 2.27 Å"}, "shortest_distances_of_other_pairs_Å": {"Mn–Ga": 2.98, "Ce–Mn": 3.17, "Ce–Ga": 3.61, "Mn–Mn": 3.71}, "lowest_mixture_of_other_formulas": [{"formula": "Mn3O4", "space_group": "I4_1/amd", "share_of_atoms": 0.35, "formation_energy_eV_per_atom": -2.061}, {"formula": "MnGa2O4", "space_group": "Fd-3m", "share_of_atoms": 0.35, "formation_energy_eV_per_atom": -2.165, "structure_is_by_analogy": true}, {"formula": "CeO2", "space_group": "Fm-3m", "share_of_atoms": 0.3, "formation_energy_eV_per_atom": -3.768, "structure_is_from": "the Materials Project"}], "energy_above_that_mixture_meV_per_atom": 153}, "notes_on_the_results": {"notes": ["Through its 6 O, Ce shares a face with 1 Mn, edges with 3 Mn, and corners with 3 Mn and 6 Ga. Through its 6 O, Mn1 shares a face with 1 Ce, edges with 3 Ga, and corners with 3 Ce and 6 Mn (Mn–O–Mn 131 to 153°). Through its 6 O, Mn2 shares a face with 1 Ga, edges with 3 Ce, and corners with 6 Mn (Mn–O–Mn 131 to 153°) and 3 Ga. Through its 6 O, Ga shares a face with 1 Mn, edges with 3 Mn, and corners with 6 Ce and 3 Mn.", "The formation energy is relative to Ce's fitted energy, Mn's fitted energy, α-Ga and O₂'s fitted energy.", "The Mn ions lie on a symmetry axis and, by a rough count from the net moment, may have their d level partly filled, and no run started from a Jahn–Teller distortion that alternates from ion to ion. So r²SCAN+U could have missed a gap that needs such a distortion, or an order of the orbitals or charges.", "Occupations of the f and d shells' natural orbitals, out of 1 for each spin, with U = 1 eV on Ce and 1.7 eV on Mn: Ce, majority 0.85, 0.05, 0.03 × 2, 0.02 × 3 and minority 0.04, 0.02 × 2, 0.01 × 4; Mn1, majority 0.99 × 3, 0.62 × 2 and minority 0.25 × 2, 0.09 × 2, 0.08; Mn2, majority 0.99 × 3, 0.94 × 2 and minority 0.11 × 2, 0.04 × 3.", "The band gap is indirect, from the zone-boundary point k = (0, 0, 1.5) to the zone-boundary point k = (0, 0.5, 1). Both edges of the gap belong to the majority spin. The least direct gap within one spin lies at a point near k = (0.43, −0.39, 1.19). Here k is in the reciprocal axes of the conventional cell."]}, "run_times": {"relaxation_and_ground_state": ["The learned potential PET-OMat, first guess at the structure, which DFT may not use (10 atoms): 8 s on 4 vCPUs (AMD EPYC).", "r²SCAN+U single point, 16 runs (10 atoms, spin-polarised): from 20 s (4×4×4 k-mesh, light settings) to 2.4 min (98 k-points) on 4 vCPUs, summing to 18 min.", "r²SCAN+U single point, 17 runs (spin-polarised): from 42 s (10 atoms, 400 k-points, light settings) to 8.3 min (20 atoms, 160 k-points, light settings) on 16 vCPUs (Intel Xeon), summing to 38 min.", "r²SCAN+U search for the lowest filling of the orbitals, 2 runs (10 atoms, 25 k-points, spin-polarised, light settings): 18 to 87 s each on 4 vCPUs (Intel Xeon).", "r²SCAN+U relaxation, 4 runs (spin-polarised): from 3.3 min (10 atoms, 196 k-points, 10 steps) to 13 min (20 atoms, 80 k-points, 10 steps) on 16 vCPUs, summing to 25 min.", "r²SCAN+U single point with band energies, 3 runs (10 atoms, 800 k-points, spin-polarised): from 73 s (bands at 57 k-points) to 1.8 min (bands at 351 k-points) on 16 vCPUs (Intel Xeon), summing to 4.2 min.", "Together these used 19 vCPU-hours."]}}